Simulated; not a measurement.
{"property": "adsorption energy", "adsorbate": "CF2", "adsorbate_name": "difluorocarbene", "adsorbate_formula": "CF2", "surface": "bare NiO(100)", "series": ["Adsorption of CF2 on bare oxides, changing the oxide"], "definition": "The energy of the slab with one adsorbate, less those of the relaxed clean slab and the free adsorbate, so that a negative one means binding. It has no zero-point, thermal or spin–orbit term.", "method": "Plane-wave PAW DFT, with a dipole correction and Gaussian smearing of 0.01 eV, extrapolated to none. r²SCAN+rVV10 relaxed the slabs at a cutoff of 570 eV with the Γ point. rev-vdW-DF2, RPBE-D3 and HSE06-D3 are self-consistent single points on those structures, at 510 eV. D3 is the dftd3 library's, with zero damping for RPBE and Becke–Johnson damping for HSE06. The free adsorbate is in a box, at Γ. The DFT code's cutoffs are the middle of a smooth edge, and its single points have its search for lower electronic states. Its runs with the adsorbate are spin-polarised, with a free moment.", "slab": "The slab was cut from the bulk crystal, with 3 planes, of which the lowest is held. Its (111) planes of Ni have opposed moments, and the lattice is cubic, at that state's relaxed volume. Its back is bare and relaxed. Its cell has 48 Ni and 48 O, and one adsorbate on one side, which is 0.73 per nm².", "search": "The learned potential PET-MAD with D3 and another learned potential proposed poses from 208 starts and 24 further moves. DFT took a few steps in 10 trials, and went on to relax 3. The search was for the whole molecule, and didn't look for its reactions, whose products may lie much lower. Starts were put in contact, so a barrier may lie between the gas and a structure here.", "known_errors": "Against 25 measured energies of small molecules on bare MgO, TiO₂ and ZnO, r²SCAN+rVV10 passed our check. It missed them by 0.12 eV on average (20% of their mean), always binding too strongly, and changes between like cases by 0.08 eV (23%). The other methods' errors in the energies were 9% in rev-vdW-DF2, 17% in RPBE-D3, 24% in HSE06-D3 and 19% in ωB97M-V. None of those adsorbates had F, so this case counts as unchecked. In 76 adsorptions of molecules on silicon and, less often, its oxide and nitride, mostly weak ones, the mean differences from our values corrected to CCSD(T) were 8% (0.05 eV) for r²SCAN+rVV10, 10% for rev-vdW-DF2, 12% for ωB97M-V, 15% for RPBE-D3 and 17% for HSE06-D3. In 70 random cases, two searches that were at least as thorough as this one differed by over 0.05 eV in five (by up to 1.2 eV, or about 50%), and in a sixth only one of them found a minimum with the molecule whole. So a lower structure is missed in a few per cent or more. In 25 cases, 1.3 to 2 times the area moved the energy by 0.02 eV on average (1%), and 0.19 at most. In 27 cases on nine crystalline faces, a slab half as thick again moved it by 0.01 eV on average (1%) and 0.08 at most, but on rutile TiO₂(110) the thickness moved it by up to 0.3 eV (12%).", "notes": ["No Hubbard U is applied to Ni."], "adsorption_energy_eV": {"r²SCAN+rVV10": -1.84, "rev-vdW-DF2": -1.83, "RPBE-D3": -1.45, "HSE06-D3": -1.64}, "agreement": "The 4 functionals agree on the sign. They span 0.39 eV, or 21% of r²SCAN+rVV10's value.", "in_r²SCAN+rVV10": {"geometry": {"about": "A bond here is a distance within 0.4 Å of the sum of two covalent radii, or 0.3 Å with H.", "binding": "Its C is bonded to 1 Ni and 1 O of the surface.", "bonds_to_the_surface": {"adsorbate C (which had bonds to 2 F) to surface Ni (which had bonds to 5 O)": {"ang": [1.94], "bond_index_ICOBI": [0.52]}, "adsorbate C (which had bonds to 2 F) to surface O (which had bonds to 5 Ni)": {"ang": [1.41], "bond_index_ICOBI": [0.98]}}, "height_of_its_lowest_C_over_the_outermost_Ni_and_O_ang": 1.35, "its_most_changed_bonds_free_and_adsorbed_ang": {"C–F": [[1.305, 1.409], [1.305, 1.4]]}, "angles_free_and_adsorbed_deg": {"at its bonded C": [[104.5], [103.0]]}, "largest_move_in_the_slab_but_for_H_ang": {"Ni": 0.28}, "shortest_distance_to_its_periodic_images_ang": 10.3}, "parts_of_the_energy_eV": {"straining_the_slab": 0.77, "straining_the_adsorbate": 0.36, "joining_the_two_in_those_shapes": -2.97}, "rVV10's_term_within_the_whole_eV": -0.22, "bader_charges_e": {"net_on_the_adsorbate's_atoms": -0.05, "at_its_closest_bonds_before_and_after": {"surface Ni (which had bonds to 5 O)": [1.25, 1.12], "adsorbate C (which had bonds to 2 F)": [1.37, 1.31], "surface O (which had bonds to 5 Ni)": [-1.25, -1.22]}}, "dipole_of_the_free_adsorbate_debye": 0.68, "shift_of_the_vacuum_level_on_adsorption_eV": 0.42, "moments_muB": {"free_adsorbate": 0.0, "clean_slab": 0.0, "slab_with_the_adsorbate": 0.0, "of_which_on_the_adsorbate_by_hirshfeld": 0.08, "sum_of_the_slab's_atoms'_sizes_clean_and_covered": [77.9, 78.0]}, "vibrations": {"about": "Harmonic and unscaled. The slab is fixed but for atoms bonded to the adsorbate (unless 6.5 or more times as heavy as their partner), so some modes are partly the slab's. The zero-point change is with all of it fixed. The adsorbed list has only modes with over 12% of their kinetic energy on the adsorbate. Modes against the surface are rough, and those under 100 cm⁻¹ aren't listed.", "free_per_cm": [1214, 1086, 669], "adsorbed_per_cm": [1015, 886, 873, 696, 532, 483, 348, 295, 258, 183, 158, 148, 129, 109], "change_of_zero_point_energy_on_adsorption_eV": 0.09}, "other_relaxed_structures": [{"binding": "Its C is bonded to 1 Ni and 1 O of the surface. Within the slab 1 Ni–O bond opened.", "closest_bonds": ["adsorbate C (which had bonds to 2 F) to surface Ni (which had bonds to 5 O), 1.84 Å", "adsorbate C (which had bonds to 2 F) to surface O (which had bonds to 5 Ni), 1.37 Å"], "energy_from_the_same_zero_eV": -1.74}, {"binding": "Its C is bonded to 2 O of the surface. Within the slab 8 Ni–O bonds opened and 3 Ni–O bonds formed.", "closest_bonds": ["adsorbate C (which had bonds to 2 F) to surface O (which had bonds to 5 Ni), 1.25 Å", "adsorbate C (which had bonds to 2 F) to surface O (which had bonds to 6 Ni), 1.44 Å"], "energy_from_the_same_zero_eV": -1.71}], "structure": {"about": "In Å, from the slab's nearest atom, with z along the outward normal.", "cell_ang": [[11.737, 0.0, 0.0], [0.0, 11.737, 0.0], [0.0, 0.0, 21.0]], "adsorbate": ["C 0.58 0.57 1.15", "F 1.06 -0.53 1.90", "F -0.49 1.03 1.92"], "nearest_atoms_of_the_slab": ["O 0.00 0.00 0.00", "Ni 1.69 1.67 0.01", "Ni 1.63 -1.43 -0.19", "Ni -1.43 1.62 -0.20", "O 3.09 0.08 -0.22", "O 0.08 3.07 -0.23", "Ni -1.44 -1.44 -0.17", "O 0.10 -2.85 -0.20", "O -2.85 0.10 -0.20", "Ni 0.14 0.12 -2.27", "O 1.58 1.56 -2.29", "O 3.06 -2.85 -0.21", "O -2.85 3.05 -0.21", "O 3.08 3.08 -0.16"]}}, "orbital_levels_from_the_vacuum_eV": {"about": "A thin slab's edges differ from a thick crystal's, and may be those of either face. An empty level within 1.2 eV of the vacuum is left out.", "r²SCAN+rVV10": {"clean_slab_over_the_whole_zone": {"highest_filled": -4.78, "lowest_empty": -2.9}, "free_adsorbate": {"highest_filled": -7.59, "lowest_empty": -3.33}, "with_the_adsorbate_on_the_mesh": {"highest_filled": -4.97, "lowest_empty": -3.35, "shares_of_those_on_the_adsorbate": [0.2, 0.01]}}, "HSE06": {"clean_slab_over_the_whole_zone": {"highest_filled": -5.59, "lowest_empty": -2.0}, "free_adsorbate": {"highest_filled": -8.5, "lowest_empty": -2.8}, "with_the_adsorbate_on_the_mesh": {"highest_filled": -5.78, "lowest_empty": -2.42, "shares_of_those_on_the_adsorbate": [0.32, 0.01]}}}, "runs_below": "They are those on the slab with its adsorbate, and any that ran out of memory. The references' had like inputs, and are left out with their warnings. The first steps were stopped after six on purpose, which the DFT code can call a failure.", "run_times": ["relaxations with a learned potential, and not DFT (99 atoms): 28 s on one shared H100.", "search for poses with the learned potential PET-MAD-S 1.6.0 and D3 (99 atoms): 1,042 s on 16 vCPUs (AMD EPYC).", "r²SCAN+rVV10 first steps from several poses in the DFT code, 3 runs (99 atoms): 517 to 1,696 s each on 8 vCPUs (Intel Xeon).", "r²SCAN+rVV10 relaxation, 3 runs (99 atoms): 79 to 275 s each on 8 vCPUs (AMD EPYC, Intel Xeon).", "r²SCAN+rVV10 forces at displaced structures, for vibrations, in the DFT code (99 atoms): 1,628 s on 8 vCPUs (AMD EPYC).", "r²SCAN+rVV10 single point, 3 runs (99 atoms): 340 to 1,421 s each on 8 vCPUs (Intel Xeon).", "rev-vdW-DF2 and RPBE single points (99 atoms): 371 s on 8 vCPUs (Intel Xeon).", "HSE06 single point (99 atoms): 4,359 s on 8 vCPUs (Intel Xeon)."]}